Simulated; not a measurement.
{"material": "amorphous MgAl₂O₄", "defect": "interstitial B", "method": "These results are calculated by density functional theory, in the hybrid HSE06 unless a key names another functional. The film is modelled by 6 periodic cells, with no surface, which were chosen from 8 for a low energy and a wide gap. First the learned potential PET-MAD-S 1.6 quenched them from the melt at about 60 K/ps, with springs to keep hot anions from pairing. r²SCAN then aged each by keeping whichever of over 100 local disturbances lowered it, and r²SCAN+rVV10 relaxed it to zero stress. Plain r²SCAN then relaxed its atoms once more. Each site is a random hollow of a cell. The film only relaxes about the defect, and isn't melted or annealed with it, so an impurity that was there during growth may be bonded otherwise. The search can move the defect by a bond or more, and to another place at each charge. Our plane-wave PAW DFT code relaxed each charge at fixed volume and spin, first in r²SCAN (500 eV) from distorted starts and from the neighbouring charges' structures, and then in HSE06 (450 eV) from the best of those, at the k-point (¼, ¼, ¼), with Γ too for the band edges. Spin–orbit coupling and zero-point motion are left out. Charged cells have Kumagai and Oba's correction, and vertical levels that of Gake et al., both in our own code, with the film's dielectric constants from perturbation theory in r²SCAN, at Γ in one to three of its cells.", "known_error": "In our tests, mostly on vacancies, H and main-group guests in oxides and nitrides, a site's thermodynamic level in HSE06 moved by 0.05 eV in VASP at the same structures (root mean square), by 0.2 in a cell four times as large, and by 0.2 with 60% more starts, which moved a mean of six sites by 0.1. Most hardly moved, and a few by 1 eV or more. Those starts moved HSE06's vertical levels by 0.4 eV, and formation energies in both HSE06 and r²SCAN by 0.2, apart from two sites in Si₃N₄. Where we compared them, HSE06's gaps of such cells lay from about 1.5 eV under measured ones (SiO₂ and AlN) to about 1 over (Nb₂O₅), so whether a level near an edge is in a real film's gap isn't settled.", "check_against_measurements": "In HSE06, eleven vertical levels in amorphous oxides were 0.9 eV from measured absorption, photoemission and detrapping energies (root mean square), which misses our bar of 0.6, though an absorption also has the attraction that these leave out. The error in a change was 1.2 eV, against 2.1 for predicting none. HSE06's thermodynamic levels in two silicate glasses failed against redox potentials in melts: under 80% of pairs were in order, and changes were worse than predicting none. A melt compensates each charge and these cells don't, and the errors follow the defect's charge, by about 1 eV for each unit.", "definitions": "A level is the Fermi level at which two relaxed charges are equal in energy, whatever barrier lies between them. A vertical level keeps the atoms of its first charge, and has no attraction between electron and hole. Each method's edges are its own highest filled and lowest empty levels of the same cell with nothing added. They can be tail states, and they and the film's own traps can lie on the miscoordinated atoms that a fast quench leaves. U is the level at which a charge gains an electron less that at which it loses one. It is given only at sites where every carrier is on or beside the defect, and the spin on the B changes in both steps with no bond between anions made or broken, so its mean needn't be the difference of the mean levels. A carrier counts as spread if under about half of it lies in a sphere of 15 atoms' volume. So small a cell can't hold a shallow, hydrogen-like state. A state with no unpaired electron is spin-restricted. Each method has its own state of each charge, which is the lowest that it found, except that one with a spread carrier has to be 0.7 eV lower to count, and one with a carrier trapped elsewhere 0.5 eV. Charges that weren't tried can be lower, as the film itself can trap further carriers. A bond is any contact within 0.45 Å of the covalent radii's sum that no third atom bridges at over 80°. Formation energies have the Fermi level at the method's own valence edge, and exchange atoms with α-rhombohedral B. They leave out what the glass itself gained, where undoing the defect shows a gain. If the B held all the change, its formal valence would be the charge. An atom's spin or share is that in its Voronoi cell.", "charges_tried": ["+3", "+2", "+1"], "site": "3 of 6", "place_angstrom": [2.99, 5.47, 6.94], "the_host_cells_atoms_by_number_of_bonds_in_r2scan": {"Al": {"4": 21, "5": 7, "6": 2}, "Mg": {"4": 1, "5": 12, "6": 2}, "O": {"2": 1, "3": 33, "4": 24, "5": 2}}, "structure_before_relaxing_made_from_the_r2scan_host": {"lattice_angstrom": [[10.257, -0.256, -0.118], [-0.259, 10.876, 0.151], [-0.118, 0.155, 10.275]], "positions_angstrom": {"Al1": [0.08, 9.85, 8.34], "Al2": [6.68, 8.64, 2.42], "Al3": [3.93, 1.21, 4.32], "Al4": [9.48, 2.02, 6.4], "Al5": [6.28, 7.71, 5.24], "Al6": [9.36, 8.42, 5.81], "Al7": [4.27, 3.64, 5.58], "Al8": [3.64, 8.59, 7.14], "Al9": [1.14, 7.04, 7.9], "Al10": [1.78, 1.08, 2.44], "Al11": [5.8, 4.53, 0.41], "Al12": [5.27, 0.43, 6.73], "Al13": [1.16, 3.9, 8.46], "Al14": [3.77, 10.62, 1.13], "Al15": [3.07, 3.81, 2.87], "Al16": [6.64, 5.72, 3.09], "Al17": [9.56, 0.28, 4.12], "Al18": [2.87, 5.58, 10.23], "Al19": [6.79, 10.56, 4.98], "Al20": [8.69, 4.76, 9.25], "Al21": [5.14, 2.03, 1.68], "Al22": [5.71, 8.4, 9.66], "Al23": [9.44, 7.4, 2.66], "Al24": [7.99, 2.78, 1.18], "Al25": [7.28, 2.84, 4.12], "Al26": [9.57, 4.56, 3.01], "Al27": [2.18, 1.19, 9.65], "Al28": [8.18, 6.97, 7.84], "Al29": [7.14, -0.04, 0.46], "Al30": [7.73, 10.25, 8.13], "Mg31": [1.93, 0.37, 6.34], "Mg32": [3.72, 7.47, 2.18], "Mg33": [9.62, 1.3, 9.29], "Mg34": [0.47, 7.15, 0.47], "Mg35": [3.81, 6.49, 5.07], "Mg36": [9.17, 4.87, 5.99], "Mg37": [2.66, 8.81, 10.04], "Mg38": [5.04, 6.29, 7.92], "Mg39": [1.63, 9.12, 3.28], "Mg40": [6.68, 3.42, 6.85], "Mg41": [9.62, 10.1, 1.17], "Mg42": [0.87, 3.24, 1.13], "Mg43": [4.36, 3.18, 8.61], "Mg44": [1.13, 6.76, 5.01], "Mg45": [1.37, 3.26, 5.03], "O46": [3.25, 1.27, 1.29], "O47": [4.48, 5.37, 9.58], "O48": [2.63, 7.43, 3.85], "O49": [1.04, 8.44, 9.01], "O50": [4.62, 4.54, 7.04], "O51": [3.19, 4.61, 4.5], "O52": [8.31, 3.09, 5.68], "O53": [8.67, 1.04, 7.57], "O54": [1.17, 0.63, 8.26], "O55": [7.57, 4.23, 0.18], "O56": [0.3, 1.49, 5.36], "O57": [2.46, 2.87, 9.02], "O58": [6.73, 2.59, 2.36], "O59": [9.47, 3.14, 2.0], "O60": [7.78, 7.21, 5.97], "O61": [6.44, 10.02, 9.43], "O62": [7.67, 7.18, 2.67], "O63": [0.44, 3.57, 6.93], "O64": [4.27, 2.52, 3.14], "O65": [5.5, 8.2, 1.16], "O66": [8.5, 9.8, 5.03], "O67": [2.54, 6.92, 0.66], "O68": [5.88, 3.38, 5.03], "O69": [8.71, 8.76, 7.62], "O70": [2.98, 9.26, 1.77], "O71": [1.73, 5.55, 8.79], "O72": [5.24, 2.89, 0.17], "O73": [3.17, 2.18, 5.63], "O74": [6.64, 7.19, 8.77], "O75": [5.64, 0.32, 1.32], "O76": [7.9, 4.92, 7.66], "O77": [9.32, 6.39, 9.23], "O78": [0.14, 8.65, 1.71], "O79": [5.43, 0.59, 4.91], "O80": [5.48, 1.95, 7.55], "O81": [5.45, 5.27, 1.91], "O82": [2.43, 11.02, 3.89], "O83": [-0.14, 8.08, 4.34], "O84": [3.36, -0.14, 9.6], "O85": [0.92, 1.26, 0.61], "O86": [2.45, 7.29, 6.71], "O87": [10.0, 3.5, 9.45], "O88": [0.29, 0.18, 2.87], "O89": [7.74, 9.83, 1.75], "O90": [5.58, 6.46, 4.23], "O91": [3.52, 10.31, 6.87], "O92": [0.55, 9.61, 6.58], "O93": [10.09, 6.56, 6.64], "O94": [2.58, 4.32, 1.26], "O95": [8.13, 1.36, 0.19], "O96": [7.96, 1.1, 4.1], "O97": [-0.27, 6.12, 2.09], "O98": [4.14, 8.21, 8.82], "O99": [6.49, 10.28, 6.78], "O100": [9.13, 10.2, 9.5], "O101": [7.89, 4.6, 3.61], "O102": [4.93, 7.65, 6.36], "O103": [0.27, 4.95, 4.59], "O104": [1.63, 2.76, 3.06], "O105": [6.18, 9.08, 4.08], "B106": [2.99, 5.47, 6.94]}}, "gap_in_hse06_ev": 5.14, "gap_in_r2scan_ev": 4.09, "levels": [{"charges": "+3/+2", "above_valence_edge_in_hse06_ev": 3.8, "below_conduction_edge_in_hse06_ev": 1.34, "above_valence_edge_in_r2scan_ev": 2.84}, {"charges": "+2/+1", "above_valence_edge_in_hse06_ev": 3.2, "below_conduction_edge_in_hse06_ev": 1.94, "above_valence_edge_in_r2scan_ev": 2.35}, {"charges": "+3/+1", "above_valence_edge_in_hse06_ev": 3.5, "below_conduction_edge_in_hse06_ev": 1.64, "above_valence_edge_in_r2scan_ev": 2.6}], "vertical_levels": [{"from_charge": "+2", "to_charge": "+3", "above_valence_edge_in_hse06_ev": 1.16, "below_conduction_edge_in_hse06_ev": 3.98}, {"from_charge": "+1", "to_charge": "+2", "above_valence_edge_in_hse06_ev": 0.3, "below_conduction_edge_in_hse06_ev": 4.84}], "u_by_charge_in_hse06_ev": {"+2": -0.6}, "states_in_hse06": [{"charge": "+3", "unpaired_electrons": 0, "lowest_of_the_charges_tried_at_fermi_levels": "below 3.50 eV", "formation_energy_in_r2scan_ev": -5.34, "correction_included_in_hse06_ev": 1.79, "bonds_of_the_added_B": "O at 1.36, O at 1.36, O at 1.42 Å", "unpaired_electrons_tried_in_either_method": [0], "starts": {"HSE06": 1, "r²SCAN": 14}, "largest_force_ev_per_angstrom": 0.018, "relaxed_positions_of_atoms_that_moved_over_0.15_angstrom": {"Al3": [3.78, 1.19, 3.99], "Al6": [9.22, 8.28, 5.74], "Al7": [4.22, 3.79, 5.15], "Al8": [4.68, 9.34, 7.24], "Al9": [1.05, 7.74, 7.35], "Al12": [4.69, 1.18, 6.42], "Al13": [1.19, 3.73, 8.4], "Al15": [3.01, 3.87, 2.72], "Al18": [3.0, 5.51, 10.1], "Al19": [6.64, 10.57, 5.03], "Al21": [5.23, 2.02, 1.89], "Al22": [5.89, 8.44, 9.78], "Al27": [2.09, 1.07, 9.42], "Mg31": [1.84, 0.11, 6.07], "Mg32": [3.8, 7.44, 2.01], "Mg35": [3.75, 6.68, 5.03], "Mg36": [9.29, 4.86, 6.1], "Mg37": [2.78, 8.89, 9.88], "Mg38": [5.16, 6.56, 7.93], "Mg40": [6.86, 3.39, 6.97], "Mg43": [4.37, 3.0, 8.93], "Mg44": [1.18, 6.35, 4.09], "O46": [3.54, 1.05, 2.1], "O47": [4.62, 5.24, 9.38], "O48": [2.69, 7.44, 3.65], "O50": [3.87, 4.98, 6.71], "O51": [2.97, 4.76, 4.27], "O54": [1.1, 0.55, 8.07], "O57": [2.47, 2.71, 8.94], "O58": [6.8, 2.54, 2.5], "O64": [4.37, 2.89, 3.29], "O67": [2.67, 6.89, 0.4], "O68": [5.92, 3.57, 5.26], "O71": [2.13, 5.28, 8.43], "O72": [5.16, 2.94, 0.43], "O73": [3.34, 2.21, 5.56], "O77": [9.3, 6.38, 9.43], "O79": [5.3, 0.69, 4.77], "O80": [5.43, 2.21, 7.59], "O81": [5.42, 5.47, 1.8], "O82": [2.13, 10.94, 4.17], "O83": [-0.14, 7.91, 4.37], "O84": [3.42, 0.04, 9.72], "O85": [1.19, 1.19, 0.62], "O86": [2.32, 6.74, 6.6], "O88": [0.11, 0.27, 2.8], "O91": [3.5, 10.6, 6.94], "O92": [0.62, 9.28, 6.57], "O93": [9.86, 6.63, 6.84], "O94": [2.55, 4.29, 1.08], "O96": [7.87, 1.11, 4.31], "O97": [-0.07, 6.12, 2.31], "O98": [4.39, 8.44, 8.78], "O99": [6.26, 10.15, 6.8], "O102": [4.86, 7.81, 6.33], "O103": [0.18, 4.77, 4.59], "B106": [2.77, 5.61, 7.21]}}, {"charge": "+2", "unpaired_electrons": 1, "carriers": "on or beside the defect", "formation_energy_in_r2scan_ev": -2.5, "correction_included_in_hse06_ev": 0.81, "bonds_of_the_added_B": "O at 1.44, O at 1.45, O at 1.51 Å", "atoms_with_most_spin": [{"atom": "B106", "spin": 0.54}], "unpaired_electrons_tried_in_either_method": [1], "starts": {"HSE06": 1, "r²SCAN": 24}, "largest_force_ev_per_angstrom": 0.027, "relaxed_positions_of_atoms_that_moved_over_0.15_angstrom": {"Al3": [3.78, 1.24, 3.98], "Al4": [9.36, 1.9, 6.31], "Al6": [9.21, 8.26, 5.76], "Al7": [4.2, 3.87, 5.28], "Al8": [4.66, 9.36, 7.25], "Al9": [1.06, 7.66, 7.36], "Al12": [4.67, 1.21, 6.42], "Al13": [1.21, 3.81, 8.33], "Al18": [2.99, 5.53, 10.1], "Al19": [6.63, 10.58, 5.04], "Al21": [5.23, 2.02, 1.86], "Al22": [5.86, 8.41, 9.76], "Al27": [2.09, 1.09, 9.4], "Mg31": [1.83, 0.09, 6.08], "Mg32": [3.8, 7.42, 2.05], "Mg35": [3.76, 6.69, 5.06], "Mg36": [9.3, 4.79, 6.14], "Mg37": [2.75, 8.87, 9.91], "Mg38": [5.04, 6.54, 7.9], "Mg40": [6.82, 3.44, 6.95], "Mg43": [4.34, 3.1, 8.9], "Mg44": [1.22, 6.38, 4.35], "O46": [3.52, 1.04, 2.08], "O47": [4.61, 5.24, 9.41], "O48": [2.68, 7.44, 3.68], "O50": [3.99, 5.07, 6.73], "O51": [3.02, 4.78, 4.27], "O53": [8.53, 1.0, 7.53], "O54": [1.1, 0.52, 8.07], "O57": [2.46, 2.73, 8.9], "O58": [6.82, 2.51, 2.48], "O63": [0.29, 3.4, 6.95], "O64": [4.39, 2.86, 3.24], "O67": [2.67, 6.89, 0.46], "O68": [5.89, 3.6, 5.22], "O71": [2.12, 5.36, 8.49], "O72": [5.18, 2.92, 0.4], "O73": [3.35, 2.25, 5.56], "O77": [9.26, 6.4, 9.44], "O79": [5.3, 0.71, 4.79], "O80": [5.41, 2.26, 7.57], "O81": [5.45, 5.45, 1.82], "O82": [2.15, 10.96, 4.18], "O83": [-0.15, 7.89, 4.4], "O84": [3.39, 0.02, 9.72], "O85": [1.19, 1.21, 0.61], "O86": [2.22, 6.65, 6.47], "O88": [0.12, 0.27, 2.79], "O91": [3.5, 10.63, 6.96], "O92": [0.63, 9.24, 6.6], "O93": [9.83, 6.61, 6.85], "O94": [2.58, 4.29, 1.1], "O96": [7.88, 1.1, 4.32], "O97": [-0.08, 6.1, 2.27], "O98": [4.36, 8.45, 8.78], "O99": [6.26, 10.13, 6.8], "O102": [4.83, 7.86, 6.31], "O103": [0.17, 4.77, 4.62], "B106": [2.61, 5.39, 7.06]}}, {"charge": "+1", "unpaired_electrons": 0, "carriers": "on or beside the defect", "lowest_of_the_charges_tried_at_fermi_levels": "above 3.50 eV", "formation_energy_in_r2scan_ev": -0.14, "correction_included_in_hse06_ev": 0.27, "bonds_of_the_added_B": "O at 1.41, O at 1.42, Al at 2.23 Å", "unpaired_electrons_tried_in_either_method": [0, 2], "starts": {"HSE06": 1, "r²SCAN": 41}, "largest_force_ev_per_angstrom": 0.042, "relaxed_positions_of_atoms_that_moved_over_0.15_angstrom": {"Al3": [3.8, 1.21, 4.0], "Al7": [4.32, 3.76, 5.16], "Al8": [4.66, 9.35, 7.27], "Al9": [0.89, 6.9, 8.07], "Al10": [1.66, 1.0, 2.56], "Al12": [4.7, 1.18, 6.45], "Al13": [1.39, 3.93, 8.23], "Al14": [3.85, 10.61, 1.32], "Al19": [6.65, 10.58, 5.06], "Al21": [5.25, 2.09, 1.85], "Al22": [5.85, 8.4, 9.8], "Al27": [2.09, 1.08, 9.48], "Mg31": [1.85, 0.12, 6.1], "Mg38": [4.91, 6.57, 7.94], "Mg40": [6.85, 3.39, 6.91], "Mg42": [0.91, 3.18, 0.94], "Mg43": [4.28, 3.16, 8.86], "O46": [3.54, 1.09, 2.11], "O47": [4.45, 5.27, 9.43], "O50": [4.19, 5.01, 6.61], "O51": [3.04, 4.72, 4.36], "O53": [8.54, 0.99, 7.5], "O54": [1.14, 0.53, 8.13], "O63": [0.33, 3.46, 6.93], "O64": [4.4, 2.89, 3.28], "O67": [2.74, 6.98, 0.68], "O68": [6.0, 3.54, 5.16], "O71": [1.53, 5.56, 9.13], "O72": [5.19, 2.95, 0.35], "O73": [3.41, 2.21, 5.58], "O79": [5.32, 0.69, 4.81], "O80": [5.4, 2.28, 7.58], "O81": [5.56, 5.44, 1.77], "O82": [2.17, 10.96, 4.22], "O84": [3.38, -0.01, 9.82], "O85": [1.17, 1.15, 0.69], "O86": [2.35, 6.43, 6.8], "O87": [10.02, 3.38, 9.35], "O88": [0.14, 0.18, 2.85], "O91": [3.52, 10.62, 7.0], "O92": [0.51, 9.43, 6.58], "O98": [4.36, 8.45, 8.81], "O99": [6.26, 10.13, 6.84], "O102": [4.86, 7.84, 6.33], "B106": [2.83, 5.11, 7.0]}}]}